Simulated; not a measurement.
{"property": "core-level binding energies and their shifts (XPS)", "surface": "bare GaN(10-10)", "species": "What this step leaves on the surface.", "step": "Dissociative adsorption, on bare GaN(10-10): WF₆ dissociates at its bond to F", "equation": "WF₆ → WF₅* + F*", "notation": "A star marks what is bound to the surface.", "molecules": ["WF₆, tungsten hexafluoride"], "structure_from": "r²SCAN+rVV10 in our DFT code relaxed it, after a search with a learned potential. In that functional the step's energy is -2.49 eV, where a negative one is downhill. That doesn't show that the step occurs, and the product may have lower forms.", "series": ["Core levels after a step on several surfaces: WF₆ dissociates at its bond to F, changing the surface"], "slab": "The slab was cut from the bulk crystal, with 4 bilayers and a bare, relaxed back. The lowest 2 are held. Here its cell has 48 Ga, 48 N, W and 6 F in all, on 0.99 nm², which makes 1.01 of the added species per nm².", "definition": "A binding energy is the energy that takes one electron out of that atom's core shell, with the other electrons relaxed and the nuclei held, as in the main line of an X-ray photoelectron spectrum (XPS). It counts from the clean face's vacuum level, with the substrate's own lines held where they are on the clean face, as spectra are aligned in practice. A measured spectrum counts from the sample's Fermi level, and so lies several eV lower, so it's the distances between the lines here, the substrate's included, that compare with one. A shift is this line less the other, so that a positive one is a higher binding energy. Its initial-state part is the change in the depth of the shell's Kohn–Sham level without a hole, and its final-state part is the rest, which is negative where the hole is better screened. Satellites, multiplets and vibrations are left out.", "method": "Plane-wave PAW DFT in VASP 6.6.1, in r²SCAN, HSE06 and PBEsol, all on that one structure, with a cutoff of 450 eV, real-space projectors, Gaussian smearing of 0.05 eV, the Γ point, and the Coulomb kernel cut off across the vacuum. The PAW files are Ga_d, N_GW, W_sv_GW and F. Each energy is the difference of two self-consistent total energies, with and without the hole (ΔSCF). The hole is spherical and has no spin, and the rest of the core is frozen. The runs have no spin. The electron leaves the slab. Our own classical correction turns the thin slab, with a hole in every cell, into a thick solid with one hole. It treats the hole as a charge in a layered dielectric (after Komsa and Pasquarello, Phys. Rev. Lett. 110, 095505, 2013), whose permittivity is the slab's own answer to a field in r²SCAN. With a hole the bands' fillings are held, with few or no empty bands, so VASP's warnings of too few bands and of their order are expected. The energy is minimised until a step gains under 3 meV, or for at most 16 steps (twice, if those still gain over 30), in PBEsol from the ground state's orbitals, and then in each other functional from the last one's. That aims at the state which grows out of the ground state, though where the hole pulls an empty level down, electrons can drift into it. Charges are Bader's, from critic2, and count the hole's own. They're only a rough guide to a shift, since a hole makes its atom's basin swell, and the border between two atoms of one element moves easily. So a species' gain of Bader electrons overstates what the hole draws from the slab, most of all where its atom is bonded to the surface. A bond here is a distance within about 0.4 Å of the sum of two covalent radii.", "scale": "The calculation gives only differences, so each functional is made to match one measured line of each element, which no shift depends on: W 4f7/2 at 31.4 eV from the Fermi level in tungsten (as given by the X-Ray Data Booklet), with HSE06 made to match r²SCAN on a smaller cell of it; F 1s at 694.31 eV in HF gas (as given by Beach, 1985); Ga 2p3/2 at 1116.4 eV from the Fermi level in gallium (as given by the X-Ray Data Booklet), with HSE06 made to match r²SCAN on GaMe3 gas instead; N 1s at 405.52 eV in NH3 gas (as given by Jana and Herbert, 2023). ", "known_errors": "Our lab check was on OH, water and small molecules on oxides, half of them on TiO₂. r²SCAN missed 14 measured shifts between two lines of one element in one sample by 0.30 eV on average, or 11% of their mean size (HSE06 by 0.31 eV and PBEsol by 0.29 eV), and by 1.1 at most, and had the right sign in 14 of the 14 of 0.2 eV or more. It missed 4 distances between lines of unlike elements by 0.34 eV on average, or 0.16% (HSE06 by 0.26 eV and PBEsol by 0.53 eV), and by 0.5 at most. That met our own marks. It had no case like this one, with such a species on this sort of substrate, so these values' errors may be larger. A transition metal's own line in a compound is less sure: r²SCAN missed 6 measured shifts of Ti, Cr, Fe and Co between gases by 0.45 eV on average, or 18% (HSE06 by 0.30 eV). The scale of W and Ga is set in a metallic crystal, and carries over to other materials less well. On such scales r²SCAN's binding energies of gases were off from measurements by -0.1 to +0.1 eV for Sn, -1.2 to -0.3 eV for Ti, -1.1 to -0.3 eV for Cr, +0.3 to +0.4 eV for Fe and +0.2 to +0.9 eV for Co (at most 0.3%), and no other element was tested. A distance between such a line and another element's has that error too, and shifts between like compounds should be surer. On the molecules by which we chose the PAW files, r²SCAN's shifts differed on average from those of all-electron PySCF, whose whole core relaxes, by 0.07 eV for W (1%; 4 molecules; 0.03 eV in the final-state part alone), 0.03 eV for F (3%; 8 molecules; 0.01 eV in the final-state part alone), 0.04 eV for Ga (2%; 4 molecules; 0.29 eV in the final-state part alone) and 0.04 eV for N (1%; 8 molecules; 0.02 eV in the final-state part alone). In tests on a few insulators and semiconductors, a line moved by 0.03 eV on average and 0.16 at most with the holes twice as far apart, at the same coverage (21 holes, in PBEsol); by 0.03 eV on average and 0.10 at most with a thicker slab (9 holes, in PBEsol); by 0.01 eV on average and 0.08 at most with a finer k-mesh (15 holes, in PBEsol); by 0.03 eV on average and 0.13 at most with a cutoff of 600 eV and exact projectors (9 holes, in r²SCAN). Between our thin slabs of one compound, the distance of the substrate's own lines from each other varies by up to about 0.4 eV (0.7 in SrTiO₃). No shift of a surface species from a free molecule was checked against measurements, and such a one also has the error of the face's vacuum level. The lines are for this coverage, and include the field of the species in the other cells. In three PBEsol tests outside metals, a quarter of the coverage moved a line by 0.14 to 0.37 eV, or 14 to 27% of the species' change to the vacuum level. A line also depends on its structure: bonds 0.02 Å shorter moved one molecule's Hf 4f by 0.22 eV.", "substrate": {"about": "Its own lines are of a hole on one atom near the clean slab's middle, which is only 5 Å under its outermost atoms, moved by their initial-state shifts to the mean of that element's atoms there.", "binding_energy_eV": {"Ga 2p3/2": {"r²SCAN": 1121.56, "HSE06": 1121.52, "PBEsol": 1121.49}, "N 1s": {"r²SCAN": 401.79, "HSE06": 401.79, "PBEsol": 402.08}}, "electronic_permittivity_in_the_slab's_middle_in_r²SCAN": 5.9, "change_of_the_vacuum_level_from_the_clean_face's_in_r²SCAN_eV": 1.09}, "lines": [{"line": "W 4f7/2", "atom": "W1", "which_is": "W in F5W, bonded to 5 F, and to N of the surface", "atoms_like_it_with_itself": 1, "bond_lengths_ang": {"F": [1.82, 1.83, 1.88, 1.88, 2.0], "surface N": [1.91]}, "height_over_the_clean_face's_outermost_heavy_atom_ang": 2.1, "doubt": "Its energy was slow to settle, probably as electrons drifted into a level that the hole pulls down. So every functional's value may include some or all of that transfer, and a measured line may be split, or lie higher. The functionals differ by over 1 eV, which is far more than usual.", "binding_energy_eV": {"r²SCAN": 41.21, "HSE06": 41.8, "PBEsol": 40.79}, "shifts": [{"from": "free WF6's W bonded to 6 F", "eV": {"r²SCAN": -4.66, "HSE06": -4.64, "PBEsol": -4.39}, "initial-state_part_in_r²SCAN_eV": -1.55, "final-state_part_in_r²SCAN_eV": -3.11}], "in_r²SCAN": {"bader_charge_without_and_with_the_hole_e": [3.21, 2.94], "species'_gain_of_bader_electrons_with_the_hole": 0.8, "correction_for_the_hole's_images_already_included_eV": 3.17}}, {"line": "F 1s", "atom": "F2", "which_is": "F in F5W, bonded to W, and to Ga of the surface", "atoms_like_it_with_itself": 1, "bond_lengths_ang": {"W": [2.0], "surface Ga": [2.01]}, "height_over_the_clean_face's_outermost_heavy_atom_ang": 1.6, "binding_energy_eV": {"r²SCAN": 690.85, "HSE06": 690.83, "PBEsol": 690.8}, "shifts": [{"from": "free WF6's F bonded to W", "eV": {"r²SCAN": -2.54, "HSE06": -2.63, "PBEsol": -2.54}, "initial-state_part_in_r²SCAN_eV": -0.91, "final-state_part_in_r²SCAN_eV": -1.63}], "in_r²SCAN": {"bader_charge_without_and_with_the_hole_e": [-0.71, -0.02], "species'_gain_of_bader_electrons_with_the_hole": 0.25, "correction_for_the_hole's_images_already_included_eV": 3.34}}, {"line": "F 1s", "atom": "F3", "which_is": "F, bonded to Ga of the surface", "atoms_like_it_with_itself": 1, "bond_lengths_ang": {"surface Ga": [1.76]}, "height_over_the_clean_face's_outermost_heavy_atom_ang": 1.7, "binding_energy_eV": {"r²SCAN": 688.8, "HSE06": 688.69, "PBEsol": 688.85}, "shifts": [{"from": "free WF6's F bonded to W", "eV": {"r²SCAN": -4.59, "HSE06": -4.76, "PBEsol": -4.49}, "initial-state_part_in_r²SCAN_eV": -3.33, "final-state_part_in_r²SCAN_eV": -1.26}], "in_r²SCAN": {"bader_charge_without_and_with_the_hole_e": [-0.73, 0.01], "species'_gain_of_bader_electrons_with_the_hole": 0.19, "correction_for_the_hole's_images_already_included_eV": 3.38}}, {"line": "F 1s", "atom": "F4", "which_is": "F in F5W, bonded to W", "atoms_like_it_with_itself": 1, "bond_lengths_ang": {"W": [1.88]}, "height_over_the_clean_face's_outermost_heavy_atom_ang": 3.8, "doubt": "Its energy was slow to settle, probably as electrons drifted into a level that the hole pulls down. So every functional's value may include some or all of that transfer, and a measured line may be split, or lie higher. ", "binding_energy_eV": {"r²SCAN": 689.5, "HSE06": 689.54, "PBEsol": 689.53}, "shifts": [{"from": "free WF6's F bonded to W", "eV": {"r²SCAN": -3.9, "HSE06": -3.92, "PBEsol": -3.81}, "initial-state_part_in_r²SCAN_eV": -1.97, "final-state_part_in_r²SCAN_eV": -1.93}], "in_r²SCAN": {"bader_charge_without_and_with_the_hole_e": [-0.59, 0.05], "species'_gain_of_bader_electrons_with_the_hole": 0.48, "correction_for_the_hole's_images_already_included_eV": 3.68}}, {"line": "F 1s", "atom": "F5", "which_is": "F in F5W, bonded to W", "atoms_like_it_with_itself": 3, "bond_lengths_ang": {"W": [1.83]}, "height_over_the_clean_face's_outermost_heavy_atom_ang": 2.5, "doubt": "Its energy was slow to settle, probably as electrons drifted into a level that the hole pulls down. So every functional's value may include some or all of that transfer, and a measured line may be split, or lie higher. ", "binding_energy_eV": {"r²SCAN": 690.46, "HSE06": 690.5, "PBEsol": 690.47}, "shifts": [{"from": "free WF6's F bonded to W", "eV": {"r²SCAN": -2.94, "HSE06": -2.95, "PBEsol": -2.87}, "initial-state_part_in_r²SCAN_eV": -0.96, "final-state_part_in_r²SCAN_eV": -1.98}], "in_r²SCAN": {"bader_charge_without_and_with_the_hole_e": [-0.57, 0.05], "species'_gain_of_bader_electrons_with_the_hole": 0.37, "range_of_the_like_atoms'_initial-state_shifts_from_this_one_eV": [-0.23, 0.5], "correction_for_the_hole's_images_already_included_eV": 3.47}}, {"line": "Ga 2p3/2", "atom": "Ga6", "which_is": "surface Ga bonded to 3 N, and to F of the species", "atoms_like_it_with_itself": 2, "bond_lengths_ang": {"N": [1.82, 1.93, 1.94], "species F": [2.01]}, "height_over_the_clean_face's_outermost_heavy_atom_ang": -0.1, "binding_energy_eV": {"r²SCAN": 1122.07, "HSE06": 1122.08, "PBEsol": 1121.96}, "shifts": [{"from": "the substrate's own line", "eV": {"r²SCAN": 0.51, "HSE06": 0.56, "PBEsol": 0.47}, "initial-state_part_in_r²SCAN_eV": 0.25, "final-state_part_in_r²SCAN_eV": 0.26}], "in_r²SCAN": {"bader_charge_without_and_with_the_hole_e": [1.66, 1.98], "range_of_the_like_atoms'_initial-state_shifts_from_this_one_eV": [0.0, 0.18], "correction_for_the_hole's_images_already_included_eV": 3.11}}, {"line": "N 1s", "atom": "N7", "which_is": "surface N bonded to 3 Ga, and to W of the species", "atoms_like_it_with_itself": 1, "bond_lengths_ang": {"Ga": [2.05, 2.09, 2.11], "species W": [1.91]}, "height_over_the_clean_face's_outermost_heavy_atom_ang": 0.2, "binding_energy_eV": {"r²SCAN": 402.81, "HSE06": 402.94, "PBEsol": 402.96}, "shifts": [{"from": "the substrate's own line", "eV": {"r²SCAN": 1.02, "HSE06": 1.16, "PBEsol": 0.88}, "initial-state_part_in_r²SCAN_eV": 0.9, "final-state_part_in_r²SCAN_eV": 0.12}], "in_r²SCAN": {"bader_charge_without_and_with_the_hole_e": [-1.5, -1.28], "correction_for_the_hole's_images_already_included_eV": 3.3}}], "agreement_of_the_functionals": {"shifts_whose_sign_they_agree_on": 7, "shifts_whose_sign_they_disagree_on": 0, "their_mean_span": "0.17 eV, or 6% of the shifts' mean size"}, "clean_face's_top_atoms'_binding_energies_in_r²SCAN_eV": ["N bonded to 3 Ga, 0.0 Å deep: 400.98", "Ga bonded to 3 N, 0.3 Å deep: 1122.21", "Ga bonded to 4 N, 0.8 Å deep: 1121.22", "N bonded to 4 Ga, 0.9 Å deep: 402.21"], "structure": {"about": "In Å, with z along the outward normal. The atoms with lines are numbered, and the rest of the species and the slab's nearest atoms follow.", "cell_ang": [[10.845, 0.0, 0.0], [-4.937, 9.095, 0.0], [0.0, 0.0, 23.0]], "atoms": ["W1 0.00 0.00 0.00", "F2 -1.55 1.17 -0.50", "F3 0.91 -2.97 -0.32", "F4 -0.42 0.67 1.70", "F5 -1.19 -1.32 0.46", "Ga6 -1.62 2.26 -2.19", "N7 0.03 -0.58 -1.82", "F 1.60 -0.65 0.56", "F 0.84 1.66 -0.28", "Ga 0.95 -2.47 -2.01", "N -2.46 3.87 -2.09", "N -2.61 0.82 -2.99", "N 0.15 2.33 -2.96", "Ga 1.17 0.71 -2.95", "Ga -1.73 -0.89 -2.90", "N 2.82 0.82 -2.10", "N -0.15 -3.69 -2.96", "Ga 1.17 3.79 -2.28", "Ga -4.15 3.67 -2.86", "Ga -1.36 5.17 -2.85", "Ga -2.94 1.44 -4.84", "Ga -0.17 2.95 -4.82", "N -2.76 -2.19 -2.05", "Ga -4.38 0.78 -2.31", "N 2.61 -2.20 -2.92", "N 1.38 0.08 -4.78", "N -1.36 -1.41 -4.76", "Ga -1.92 -3.78 -2.28", "Ga 3.67 -0.76 -2.31", "N -3.87 3.13 -4.79", "N -1.07 4.66 -4.79"]}, "run_times": ["the ground state of a slab in VASP, in PBEsol and then r²SCAN and then HSE06, with its answer to a field (103 atoms): 2,145 s on 16 vCPUs (AMD EPYC).", "a core hole of a slab in VASP, in PBEsol and then r²SCAN and then HSE06, 7 runs (103 atoms): 1,323 to 1,771 s each on 16 vCPUs (AMD EPYC, Intel Xeon)."]}